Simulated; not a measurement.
{"formula": "Ba2Pd4GaAs3", "space_group": "P-4m2", "property": "orbital make-up of the electronic states", "method": {"name": "r²SCAN, with Löwdin's projections of the states", "program": "our DFT code", "known_error": "In our tests on 61 crystals, our DFT code and VASP agreed within 0.05 eV on a centre and 1 point on a share nine times in ten, but another choice of orbitals often changes a share by 10 to 60% of itself, and typically moves a centre by 0.1 eV, or by 0.3 for an early metal's d and 0.7 for a metal's p."}, "notes": ["Our DFT code projects the states on free atoms' orbitals, made orthogonal by Löwdin's method, and our own script averages over energy, so counts and shares are approximate.", "A shell's centre is the mean energy of the middle 80% of its filled states, over all its element's atoms, and its marks are the means around their 10% and 90% points. Its count includes its share of the bonds, so a formally empty shell has one too.", "Energies are from the Fermi level, and states are counted down to −12 eV, or −17 for Ba 5p, Ga 4s, Ga 4p, As 4s and As 4p. A shell may have gaps between its marks, so its centre is a mean and needn't be a level. Weight in a distant band can pull a mark far out, and the centre too.", "Densities of states are of both spins, and are converged to about 5%, except beside narrow peaks and in dips. Those at the Fermi level are averaged over about 0.1 eV, so beside a steep edge they take in its tail.", "The rest of the states lies in shells that aren't named, such as most elements' outer s, or in no orbital, as between the atoms. Most metals' empty p shells aren't projected on, so their neighbours' counts and shares take in part of that weight.", "The empty d shell of Ba is projected on for the shares, and not for the counts.", "The d shell of Ba is wide enough to take in part of the neighbours' states, so its weight at the Fermi level can be too high.", "These states are calculated without spin–orbit coupling, which would split Ba 5p."], "values": {"filled_shells": {"Ba 5p": {"electrons_per_atom": 6.0, "centre_eV": -13.25, "lower_mark_eV": -13.6, "upper_mark_eV": -11.6}, "Pd 4d": {"electrons_per_atom": 9.3, "centre_eV": -3.18, "lower_mark_eV": -4.7, "upper_mark_eV": -1.5}, "Ga 4s": {"electrons_per_atom": 1.5, "centre_eV": -6.11, "lower_mark_eV": -7.7, "upper_mark_eV": -1.2}, "Ga 4p": {"electrons_per_atom": 2.0, "centre_eV": null, "lower_mark_eV": null, "upper_mark_eV": -0.2}, "As 4s": {"electrons_per_atom": 1.7, "centre_eV": -11.09, "lower_mark_eV": -12.4, "upper_mark_eV": -5.9}, "As 4p": {"electrons_per_atom": 3.9, "centre_eV": -3.26, "lower_mark_eV": -5.3, "upper_mark_eV": -0.5}}, "states_at_the_fermi_level_per_eV_per_atom": 0.61, "mean_states_per_eV_per_atom_in_ranges_from_the_fermi_level": {"−1.5 to 0 eV": 0.58, "−0.3 to 0 eV": 0.62, "0 to 0.3 eV": 0.5, "0 to 1.5 eV": 0.38}, "shares_at_the_fermi_level_percent": {"As 4p": 32, "Pd 4d": 29, "Ba 5d": 17, "Ga 4p": 12, "As 4s": 2, "Ga 4s": 2, "the rest": 6}, "states_at_the_fermi_level_per_eV_per_atom_of_its_element": {"Ba 5d": 0.52, "Pd 4d": 0.44, "Ga 4s": 0.13, "Ga 4p": 0.72, "As 4s": 0.049, "As 4p": 0.66}}, "structure": {"cell": {"a": 4.517, "c": 10.326}, "sites": [["Ba", "2g", 0, 0.5, 0.2489], ["Pd", "1a", 0, 0, 0], ["Pd", "1b", 0.5, 0.5, 0], ["Pd", "2g", 0, 0.5, 0.621], ["Ga", "1c", 0.5, 0.5, 0.5], ["As", "1d", 0, 0, 0.5], ["As", "2g", 0, 0.5, 0.8768]], "relaxed_in": "r²SCAN", "starting_structure": "a calculated one from the Alexandria database"}, "ground_state": {"method": "r²SCAN", "program": "our DFT code", "energy_above_hull_meV_per_atom": 74, "magnetic_order": "none"}, "notes_on_the_results": {"notes": ["Part of Ga 4p lies far down, among the s bands, which pull its lower mark down to −9.4 eV, and can pull its centre too, which comes out at −3.04 eV, so neither is given as a value.", "Within 1.5 eV of the Fermi level the density of states, per eV and atom and averaged over about 0.1 eV, is highest (0.85) at −0.90 eV. It stays above half of that from −1.13 to +0.72 eV. Within 1.5 eV of the Fermi level it is lowest (0.21) at +1.15 eV."]}, "run_times": {"this_property": ["Our DFT code, r²SCAN single point with density of states, 2 runs (10 atoms, 256 k-points, 1,575-point k-mesh for the density of states): 36 to 46 s each on 16 vCPUs (AMD EPYC).", "Of these, the runs added for the analysis of the shells (methods run: r²SCAN) used 9.6 vCPU-minutes.", "Of these, the runs added for the analysis of the Fermi level (methods run: r²SCAN) used 12 vCPU-minutes.", "A calculation may also rest on runs that weren't added for it."]}}